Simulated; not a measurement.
{"formula": "Mn", "space_group": "I-43m", "property": "surface energy and work function", "of": {"face": "(1 1 0)", "termination": "2 Mn, with 2 Mn at 0.10 Å and Mn at 0.41 Å beneath it as cut"}, "method": {"name": "r²SCAN on a slab", "program": "dft", "known_error": "In our r²SCAN tests on four faces of Fe and Ni, work functions were 0.25 to 1.0 eV too low, and Fe's mean surface energy matched measurement; other magnets' are untested."}, "notes": ["Those differ slightly, which adds to the error of any difference between the runs, and can by itself fail a check.", "The slab was started in the crystal's magnetic order, and no other was tried at the face.", "The surface stress is rough: in our test on one face of a metal, it went from 0.8 to 1.9 N/m with the mesh and the thickness.", "The moments are sizes, for each element's outermost atoms, however deep those lie. Each is within a sphere whose radius is about 0.4 of its atom's shortest bond, so a change in that bond at the face changes the value by that alone.", "The cut breaks 57.7 Mn–Mn (2.45 to 3.20 Å) bonds per nm², for the two new faces together.", "The slab is bare and stoichiometric. A learned potential (PET-OMat) chose its cut and starting positions, from which r²SCAN relaxed it. A reconstruction may have been missed, and no other thickness was tried.", "The remaining notes are on the crystal's structure and ground state.", "A real form can lie above another if it is made at high pressure or temperature. DFT can also misrank two forms, as r²SCAN puts rutile above anatase, and hcp Co above bcc.", "r²SCAN can give a metal moments that are too large, or that the real one lacks, and can choose the wrong order.", "r²SCAN's large moments on Mn made several metals' volumes over 5% too large in our tests."], "caution": "The crystal's structure or ground state is in some doubt; see the notes after the results.", "values": {"surface_energy_J_per_m2": 1.6, "work_function_eV": 4.11, "tensile_surface_stress_averaged_over_directions_N_per_m": 0.4, "outer_atoms_move_out_from_slab_middle_A": {"Mn": 0.04}, "moment_within_spheres_of_topmost_atoms_μB": {"Mn": 3.91}, "their_moment_within_spheres_in_the_crystal_μB": {"Mn": 3.39}}, "measured": ["The measured work function is 4.1 ± 0.2 eV, at room temperature, from the photoelectric threshold, on a polycrystalline film (Eastman, Physical Review B, 1970).", "A measured value depends on the face, and on how clean and flat the surface was.", "Measured on Mn (I-43m): work function 4.1 eV (photoelectric).", "Measured on Mn (I-43m): work function 3.76 eV (photoelectric)."], "structure": {"cell": {"a": 9.396}, "sites": [["Mn", "2a", 0, 0, 0], ["Mn", "8c", 0.1697, 0.1697, 0.1697], ["Mn", "24g", 0.0966, 0.0966, 0.7104], ["Mn", "24g", 0.1417, 0.1417, 0.4574]], "relaxed_in": "r²SCAN", "starting_structure": "a measured one from the Crystallography Open Database", "slab": {"atoms": 58, "thickness_A": 13.3, "surface_cell": {"a": 8.14, "b": 8.14, "gamma": 109.5}}}, "ground_state": {"method": "r²SCAN", "program": "dft", "energy_above_hull_meV_per_atom": 119, "magnetic_order": "ferrimagnetic"}, "notes_on_the_results": {"notes": ["The remaining notes are on the crystal's structure and ground state.", "Its volume ends 17% larger than in the measured structure from which it began, which is beyond the usual error.", "Another structure of this formula, in space group Im-3m, lies 119 meV per atom below the crystal."]}, "run_times": {"this_property": ["The learned potential PET-OMat, first guess at the structure, which DFT may not use (29 atoms): 7 s on 4 vCPUs (Intel Xeon).", "The learned potential PET-OMat, screening and relaxations of candidate slabs, 3 runs (at most 96 atoms): from 1.7 min (1 face) to 2.8 min (3 faces) on 16 vCPUs (AMD EPYC), summing to 6.3 min.", "r²SCAN relaxation in a fixed cell (58 atoms, 25 k-points, spin-polarised, cell with vacuum, 6 steps): 7.4 min on 16 vCPUs (AMD EPYC).", "r²SCAN relaxation in a fixed cell, 2 runs (87 atoms, 15 k-points, spin-polarised, cell with vacuum): 28 s (8 steps) and 34 s (10 steps) on one H100 GPU.", "r²SCAN relaxation in a fixed cell (87 atoms, 15 k-points, spin-polarised, cell with vacuum, 14 steps): 18 min on 32 vCPUs (AMD EPYC).", "r²SCAN single point, 4 runs (spin-polarised): from 4.5 min (29 atoms, 490 k-points) to 7.0 min (87 atoms, 36 k-points, cell with vacuum) on 16 vCPUs (AMD EPYC), summing to 22 min.", "r²SCAN single point, 4 runs (spin-polarised): from 6.8 min to 16 min (both of those: 87 atoms, 35 k-points, cell with vacuum) on 32 vCPUs, summing to 37 min.", "r²SCAN relaxation in a fixed cell (87 atoms, 16 k-points, spin-polarised, cell with vacuum, 6 steps): 6.7 h on 16 vCPUs (AMD EPYC).", "Together these used 146 vCPU-hours and 61 s of an H100.", "These runs were for 5 cuts of its faces together."]}}